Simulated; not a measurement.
{"subject": "Segregation of Al to the coincidence interface of Cu(111) with Al-terminated wurtzite AlN(0001)", "series": ["Guests at the coincidence interface of Cu(111) with Al-terminated wurtzite AlN(0001), in which the guest changes", "Al at the interfaces of Cu (fcc), in which the other material or the faces that meet changes"], "method": "Plane-wave PAW r²SCAN, at a cutoff of 510 eV, with no spin–orbit coupling, zero-point energy or entropy. The periodic cell has 163 sites and one guest for every 0.72 nm² of the interface, 9.1 Å from its images. Its size is fixed, and its second interface, whose atoms are held, is 14.5 Å away across the Cu. The learned potential PET-MAD proposed forms at the interface from 25 starts. r²SCAN relaxed 7 of those forms, mostly the likeliest to be lowest. The perfect crystal, in a cell of 108 sites, was searched likewise. The starts had the guest both on sites and in holes, and an atom that it replaces goes to the perfect crystal. A guest beside a vacancy wasn't tried, and a large one may lie lower there. Nor was it tried on the sites of the AlN or inside that, where it may lie lower. Relaxations ran to 0.015 eV/Å, looser than the program's default, on 6 k-points with a Gaussian smearing of 0.25 eV. Each energy is a single point on 34 k-points, at a smearing of 0.15 eV, with a search for lower electronic states, extrapolated to no smearing. In those the program solves a few k-points and interpolates to the rest, which isn't its default, and the search's trials take a coarser mesh. The other cells' meshes are about as dense. The other methods are such single points on r²SCAN's lowest structures, scaled to their own volume of Cu: PBEsol (480 eV, lengths × 0.9964) and RPBE (480 eV, lengths × 1.0269). Neighbours are an element's atoms up to 1.25 times as far as its nearest. A Bader charge is left out where the program warned that the basins are ill-defined. A segregation energy is a form's energy less that of the guest's lowest form in the perfect crystal, so a negative one means that the interface binds it. Whether the guest would dissolve or precipitate isn't tested.", "known_errors": "In our tests on 6 cases at interfaces, twice the area moved the lowest segregation energy by 0.04 eV on average (8% of the mean size, and at most 0.11 eV), and the change in the work of separation by 0.07 eV on average (8% of the mean size, and at most 0.18 eV). Harder searches on other potentials found a form over 0.05 eV lower, in the bulk or at the interface, in none of 20 random cases, and on the faces in 4 of 20. None of those tests had a compound wire or SiO2. ", "lab_check": "Too few measurements could be compared to pass or fail our segregation energies at interfaces. Against the only one, a loosely measured enthalpy at Al's interface with Al₂O₃, r²SCAN bound the guest too weakly, by 57% of the measured size.", "clean_interface": {"method": "r²SCAN", "surface_cells_of_wire_and_partner": [13, 9], "angle_between_their_shortest_lattice_vectors_deg": 13.9, "wire_strain_percent": 0, "partner_principal_strains_percent": [-2.2, -2.2], "wire_thickness_A": 14.5, "partner_thickness_A": 10.4, "wire_atoms_in_a_full_layer": 13, "wire_atoms_added_at_the_interface": 0, "wires_outer_layers": [{"atoms": 13, "spacing_from_the_partners_first_layer_A": 2.35}], "pairs_across_the_interface": {"Cu-Al": {"shortest_A": 2.49, "within_3.04_A": {"pairs_per_nm2": 26.4, "mean_A": 2.69}}, "Cu-N": {"shortest_A": 2.97}}, "work_of_separation_J_m2": 3.15, "work_of_parting_one_layer_within_the_wire_J_m2": 2.78, "found_by": "learned potentials' searches over translations and the number of the wire's atoms, with the lowest forms relaxed in r²SCAN. The orientation and termination were chosen, and the interface was kept sharp."}, "in_the_perfect_crystal": [{"form": "in place of Cu", "r²SCAN": {"site_without_the_guest": {"neighbours": "12 Cu at a mean 2.53 Å", "Voronoi_volume_A3": 11.4}, "guest_to_neighbours_A": {"Cu": [2.54, 2.54, 2.54, 2.54, 2.54, 2.54, 2.54, 2.54, 2.54, 2.54, 2.55, 2.55]}, "guest_Voronoi_volume_A3": 11.7, "largest_move_of_the_host_A": 0.02, "guest_Bader_charge_e": 1.75}}], "at_the_interface": [{"form": "in place of Cu, 3.2 Å from the plane", "such_places_per_nm2": 1.39, "r²SCAN": {"site_without_the_guest": {"neighbours": "12 Cu at a mean 2.55 Å", "Voronoi_volume_A3": 11.7}, "guest_to_neighbours_A": {"Cu": [2.54, 2.54, 2.54, 2.54, 2.54, 2.54, 2.57, 2.57, 2.58, 2.59, 2.59, 2.59]}, "guest_Voronoi_volume_A3": 11.9, "largest_move_of_the_host_A": 0.04, "guest_Bader_charge_e": 1.69, "segregation_energy_eV": 0.01}}, {"form": "in place of Cu, 3.2 Å from the plane", "such_places_per_nm2": 4.17, "r²SCAN": {"site_without_the_guest": {"neighbours": "12 Cu at a mean 2.53 Å", "Voronoi_volume_A3": 11.5}, "guest_to_neighbours_A": {"Cu": [2.53, 2.53, 2.54, 2.54, 2.54, 2.55, 2.55, 2.55, 2.57, 2.57, 2.58, 2.59]}, "guest_Voronoi_volume_A3": 11.8, "largest_move_of_the_host_A": 0.08, "guest_Bader_charge_e": 1.7, "segregation_energy_eV": 0.05}}, {"form": "in place of Cu, 3.3 Å from the plane", "such_places_per_nm2": 4.17, "r²SCAN": {"site_without_the_guest": {"neighbours": "12 Cu at a mean 2.53 Å", "Voronoi_volume_A3": 11.5}, "guest_to_neighbours_A": {"Cu": [2.52, 2.54, 2.54, 2.54, 2.54, 2.55, 2.55, 2.55, 2.55, 2.56, 2.58, 2.6]}, "guest_Voronoi_volume_A3": 11.7, "largest_move_of_the_host_A": 0.08, "guest_Bader_charge_e": 1.71, "segregation_energy_eV": 0.06}}, {"form": "in place of Cu, 1.1 Å from the plane", "such_places_per_nm2": 4.17, "r²SCAN": {"site_without_the_guest": {"neighbours": "9 Cu at a mean 2.55 Å, 3 Al at a mean 2.90 Å and 1 N at a mean 2.97 Å", "Voronoi_volume_A3": 12.8}, "guest_to_neighbours_A": {"Cu": [2.52, 2.53, 2.53, 2.54, 2.54, 2.55, 2.55, 2.55, 2.55], "Al": [2.88, 2.94, 3.25], "N": [3.07]}, "guest_Voronoi_volume_A3": 13.0, "largest_move_of_the_host_A": 0.06, "segregation_energy_eV": 0.07}}, {"form": "in place of Cu, 3.3 Å from the plane", "such_places_per_nm2": 4.17, "r²SCAN": {"site_without_the_guest": {"neighbours": "12 Cu at a mean 2.53 Å", "Voronoi_volume_A3": 11.5}, "guest_to_neighbours_A": {"Cu": [2.52, 2.52, 2.53, 2.54, 2.54, 2.54, 2.54, 2.55, 2.55, 2.56, 2.58, 2.59]}, "guest_Voronoi_volume_A3": 11.7, "largest_move_of_the_host_A": 0.05, "guest_Bader_charge_e": 1.71, "segregation_energy_eV": 0.09}}, {"form": "in place of Cu, 3.3 Å from the plane (the tightest site)", "such_places_per_nm2": 4.17, "r²SCAN": {"site_without_the_guest": {"neighbours": "12 Cu at a mean 2.52 Å", "Voronoi_volume_A3": 11.4}, "guest_to_neighbours_A": {"Cu": [2.52, 2.52, 2.53, 2.54, 2.54, 2.54, 2.54, 2.55, 2.55, 2.56, 2.56, 2.57]}, "guest_Voronoi_volume_A3": 11.6, "largest_move_of_the_host_A": 0.05, "guest_Bader_charge_e": 1.72, "segregation_energy_eV": 0.11}}, {"form": "in place of Cu, 1.1 Å from the plane (the roomiest site)", "such_places_per_nm2": 4.17, "r²SCAN": {"site_without_the_guest": {"neighbours": "9 Cu at a mean 2.55 Å, 3 Al at a mean 2.93 Å and 3 N at a mean 3.48 Å", "Voronoi_volume_A3": 12.8}, "guest_to_neighbours_A": {"Cu": [2.51, 2.52, 2.52, 2.53, 2.54, 2.54, 2.54, 2.54, 2.56], "Al": [2.89, 2.97, 3.32], "N": [3.34, 3.67, 3.76]}, "guest_Voronoi_volume_A3": 13.1, "largest_move_of_the_host_A": 0.07, "segregation_energy_eV": 0.12}}], "lowest_form": {"segregation_energy_eV": {"r²SCAN": 0.01, "PBEsol": 0.01, "RPBE": 0.0}, "agreement": "In r²SCAN, PBEsol and RPBE the value is within 0.05 eV of zero."}, "structure": {"about": "The lowest form at the interface, relaxed in r²SCAN, in Å, from the guest outwards. The interface is normal to z.", "cell": [[8.849, 2.19, 0.0], [-6.321, 6.569, 0.0], [0.0, 0.0, 24.834]], "atoms": "Al 0.00 0.00 0.00; Cu 1.25 2.21 -0.09; Cu -2.54 -0.02 -0.08; Cu -1.27 -2.20 -0.07; Cu -1.27 2.20 -0.07; Cu 1.29 -2.19 -0.09; Cu 2.54 0.00 -0.07; Cu 1.28 -0.74 2.10; Cu -0.01 1.48 2.11; Cu -1.28 -0.75 2.11; Cu -1.26 0.74 -2.14; Cu 0.00 -1.46 -2.14; Cu 1.27 0.73 -2.14; Cu 2.52 1.48 1.97; Cu 0.02 -2.92 1.98; Cu -2.54 1.44 1.98; Cu -2.53 -1.46 -2.15; Cu 0.00 2.93 -2.15; Cu 2.54 -1.46 -2.15; Cu 1.28 3.67 1.96; Cu -3.82 -0.74 1.96; Cu 2.54 -2.95 1.97; Al 0.01 0.02 4.36; Cu 3.78 -0.74 2.04; Cu -2.53 -2.91 2.04; Cu -1.25 3.65 2.05; Cu -3.78 2.19 -0.13; Cu 3.81 -2.19 -0.09; Cu -1.27 -3.65 -2.16; Cu -2.52 2.93 -2.15; Cu -3.79 0.73 -2.17; Cu 1.26 -3.64 -2.17; Cu 3.80 0.73 -2.16; Cu 2.53 2.92 -2.17; Cu -1.26 -0.72 -4.21; Cu 1.27 -0.72 -4.21; Cu 0.01 1.47 -4.21; Cu 5.05 -0.01 -0.09; Cu -5.06 -0.01 -0.13; Cu 0.00 -2.91 -4.22; Cu -2.52 1.47 -4.22; Cu 2.54 1.46 -4.22; Al -2.93 -0.70 4.36; Al -0.85 -2.90 4.36; Al 2.11 -2.17 4.35; N -1.26 -1.19 5.01; N 1.69 -0.47 5.01; Al -2.08 2.23 4.36; Al 0.85 2.93 4.36; N -0.41 1.72 5.01; Al 2.97 0.73 4.35; Cu -5.06 1.46 1.88; Cu 5.06 -1.46 -2.15; Cu -2.53 -2.91 -4.21; Cu -3.79 -0.72 -4.22; Cu -1.26 3.66 -4.21; Cu 3.80 -0.73 -4.21; Cu 2.53 -2.91 -4.22; Cu 1.27 3.66 -4.22; N 0.84 -3.38 5.00; N -3.35 1.00 5.00; N 2.54 2.44 5.00; Cu 0.01 0.01 -6.26; Cu 6.31 -2.18 -0.09; Cu -6.32 2.20 -0.13; Cu -5.05 1.47 -4.23; Cu -1.26 -2.19 -6.27; Cu -1.26 2.21 -6.27; Cu -2.52 0.01 -6.28; Cu 1.27 -2.18 -6.28; Cu 2.54 0.01 -6.27; Cu 1.27 2.21 -6.28; N 3.80 -2.65 5.01; Al 5.07 -1.44 4.34; Al -5.05 1.48 4.37; N 4.65 0.26 5.01; Al -1.26 -1.19 6.92; Al 1.69 -0.47 6.91; Al -0.41 1.72 6.92; N 0.01 0.02 7.53; Cu 3.80 -2.18 -6.27; Cu -3.79 2.20 -6.30; Al 0.85 -3.38 6.91; Al -3.36 1.00 6.91; Al 2.54 2.45 6.91; Cu 5.07 0.01 -6.28; Cu -5.05 0.01 -6.30; N -0.84 -2.90 7.52; N -2.94 -0.71 7.53; N 2.12 -2.17 7.53; N -2.09 2.21 7.53; N 2.96 0.75 7.52; N 0.85 2.94 7.53; Al 3.80 -2.65 6.91; Al 4.65 0.26 6.91; Cu 0.00 -1.46 -8.31; Cu -1.27 0.77 -8.31; Cu 1.30 0.75 -8.31; N 6.75 -1.93 5.01; Cu -2.50 -1.45 -8.34; Cu 2.54 -1.42 -8.34; Cu -0.01 2.93 -8.34; N -5.05 1.48 7.51; Cu 6.33 -2.18 -6.27; Cu -6.31 2.20 -6.30; N 5.07 -1.44 7.52; Cu -1.27 -3.68 -8.36; Cu 1.25 -3.63 -8.39; Cu -3.77 0.77 -8.39; Cu -2.55 2.97 -8.36; Cu 3.85 0.76 -8.36; Cu 2.55 2.92 -8.39; Al 0.01 0.02 9.42; Al 6.75 -1.93 6.91; Cu 5.07 -1.44 -8.34; Al -0.84 -2.90 9.43; Al -2.94 -0.71 9.43; Al 2.12 -2.17 9.43; Al -2.09 2.21 9.43; Al 2.96 0.75 9.43; Al 0.85 2.94 9.43; N -1.25 -1.19 10.04; N 1.69 -0.47 10.04; N -0.41 1.72 10.04; Cu -1.24 -0.63 -10.33; Cu 1.20 -0.73 -10.33; Cu 0.07 1.43 -10.33; N 0.85 -3.38 10.02; N -3.36 0.99 10.02; N 2.53 2.45 10.02; Al -5.05 1.48 9.42; Al 5.07 -1.44 9.42; Cu -0.15 -2.92 -10.40; Cu -2.45 1.63 -10.40; Cu 2.64 1.35 -10.40; Cu -3.65 -0.65 -10.42; Cu 2.42 -2.81 -10.42; N 3.81 -2.65 10.04; N 4.64 0.26 10.04; Cu 1.26 3.53 -10.42; Cu -2.56 -2.91 -10.40; Cu 3.83 -0.74 -10.40; Cu -1.24 3.71 -10.40; Cu -5.05 1.48 -10.42; Al -1.25 -1.20 11.95; Al 1.69 -0.46 11.95; Al -0.41 1.72 11.95; N 0.01 0.02 -12.20; N 6.75 -1.92 10.04; Al 0.86 -3.39 11.92; Al -3.36 0.99 11.92; Al 2.54 2.46 11.92; N -0.83 -2.90 -12.30; N -2.94 -0.71 -12.31; N -2.10 2.20 -12.30; N 2.12 -2.17 -12.31; N 2.95 0.75 -12.30; N 0.85 2.94 -12.31; Al 3.80 -2.66 11.95; Al 4.64 0.26 11.95; N 5.07 -1.44 -12.22; N -5.05 1.48 -12.38; Al 6.75 -1.92 11.95"}, "run_times": ["relaxations with the learned potential PET-MAD, which propose the guest's sites, 2 runs (108 to 163 atoms): 103 to 297 s each on 16 vCPUs (Intel Xeon).", "r²SCAN relaxation, 13 runs (108 to 163 atoms): 87 to 936 s each on 8 vCPUs (AMD EPYC, Intel Xeon).", "r²SCAN single point, with a search for lower electronic states, in the DFT code, 2 runs (108 atoms): 36 to 48 s each on one H200.", "PBEsol stresses of the perfect crystal, for its lattice, in the DFT code (1 atoms): 4 s on 16 vCPUs (AMD EPYC).", "PBEsol single point, with a search for lower electronic states, in the DFT code, 2 runs (108 atoms): 22 to 26 s each on one H200.", "RPBE stresses of the perfect crystal, for its lattice, in the DFT code (1 atoms): 5 s on 16 vCPUs (AMD EPYC).", "RPBE single point, with a search for lower electronic states, in the DFT code (108 atoms): 28 s on one H200.", "RPBE single point, with a search for lower electronic states, in the DFT code (108 atoms): 30 s on one H100.", "r²SCAN single point, with a search for lower electronic states, in the DFT code, 8 runs (163 atoms): 789 to 1,440 s each on 16 vCPUs (AMD EPYC, Intel Xeon).", "PBEsol single point, with a search for lower electronic states, in the DFT code, 2 runs (163 atoms): 468 to 1,280 s each on 16 vCPUs (AMD EPYC).", "RPBE single point, with a search for lower electronic states, in the DFT code, 2 runs (163 atoms): 854 to 903 s each on 16 vCPUs (Intel Xeon)."]}